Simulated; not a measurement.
{"formula": "Tl3AsS4", "space_group": "Pnma", "property": "electric field gradients and quadrupole couplings", "method": {"name": "r²SCAN+rVV10", "program": "dft", "known_error": "In our tests on 74 crystals, 83 quadrupole couplings of various elements lay typically 10% from the measured ones, and within 25% four times in five, though small ones can be far off."}, "notes": ["The gradients are for atoms at rest. Vzz is the tensor's principal value of largest size. A coupling is the size of eQVzz/h, for the isotope's tabulated quadrupole moment Q (Stone, IAEA, INDC(NDS)-0833, 2021). A site's number counts its element's sites in the structure's order.", "Spin–orbit coupling is left out, which can move the gradients at and beside Tl. In our tests it moved some heavy elements' by next to nothing, and Bi's in Bi₂Se₃ by over half.", "We haven't compared a gradient at Tl1 and Tl2 with measurement, so the known error doesn't cover it.", "The remaining notes are on the crystal's structure and ground state.", "The gap in r²SCAN+rVV10 is typically 20 to 30% too narrow, by our tests."], "caution": "Some of these results are doubtful; see the notes after them.", "structure": {"cell": {"a": 8.889, "b": 10.781, "c": 9.083}, "sites": [["Tl", "4c", 0.1121, 0.25, 0.1098], ["Tl", "8d", 0.0633, 0.5485, 0.3045], ["As", "4c", 0.2187, 0.25, 0.5271], ["S", "4c", 0.1936, 0.25, 0.7674], ["S", "4c", 0.494, 0.25, 0.0674], ["S", "8d", 0.1565, 0.5854, 0.9644]], "relaxed_in": "r²SCAN+rVV10", "starting_structure": "a measured one from the Crystallography Open Database"}, "values": {"sites": {"Tl1": {"Vzz_1e21_V_per_m2": -8.65, "asymmetry": 0.92}, "Tl2": {"Vzz_1e21_V_per_m2": 4.38, "asymmetry": 0.75}, "As": {"Vzz_1e21_V_per_m2": 1.44, "asymmetry": 0.22, "Vzz_axis": "towards a neighbouring S", "isotope": "75As", "quadrupole_coupling_size_MHz": 10.8, "highest_NQR_line_MHz": 5.45}, "S1": {"Vzz_1e21_V_per_m2": 19.1, "asymmetry": 0.02, "isotope": "33S", "quadrupole_coupling_size_MHz": 32.1, "highest_NQR_line_MHz": 16.1}, "S2": {"Vzz_1e21_V_per_m2": 19.3, "asymmetry": 0.09, "isotope": "33S", "quadrupole_coupling_size_MHz": 32.4, "highest_NQR_line_MHz": 16.2}, "S3": {"Vzz_1e21_V_per_m2": 19.5, "asymmetry": 0.11, "isotope": "33S", "quadrupole_coupling_size_MHz": 32.7, "highest_NQR_line_MHz": 16.4}}}, "ground_state": {"method": "r²SCAN+rVV10", "program": "dft", "energy_above_hull_meV_per_atom": 0, "magnetic_order": "none"}, "notes_on_the_results": {"notes": ["By Löwdin's projections, As's p orbital along the axis of Vzz holds 0.91 electrons, and the two across it 0.91 each on average. These counts move charge from anions to cations, so they compare only between sites with like neighbours, and to about 0.03 electron. In our tests an imbalance of under 0.2 electron followed the gradient poorly.", "Where the asymmetry is near 1, Vzz's sign and axis say little."]}, "run_times": {"this_property": ["r²SCAN+rVV10 single point with electric field gradients (32 atoms, 54 k-points): 23 s on 16 vCPUs (AMD EPYC).", "r²SCAN+rVV10 single point (32 atoms, 54 k-points): 23 s on 16 vCPUs (AMD EPYC).", "Together these used 12 vCPU-minutes."]}}